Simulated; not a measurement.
{"formula": "C14H18O4", "space_group": "P2_1", "property": "Bader charges", "method": {"name": "r²SCAN+rVV10, with Bader's analysis of the density", "program": "our DFT code", "known_error": "In our tests on over 100 crystals, our DFT code's and VASP's mean charges of an element differed by 0.01 e in the median, and by about 0.3 e at most, in perchlorates, where our DFT code's match a calculation with all the electrons."}, "notes": ["Sites are numbered by element in the order of the structure's list, and are given only where an element's atoms differ by 0.05 e or more.", "A Bader charge is not an oxidation state: in a salt it's usually smaller, and in an alloy it also counts how the atoms share the space.", "Our own script averages the atoms' charges, and gives any maximum of the density on a bond between two like atoms of a non-metal or metalloid to those atoms.", "The remaining notes are on the crystal's structure and ground state.", "In a crystal of molecules, the gap in r²SCAN+rVV10 was typically 35 to 45% narrower than by G₀W₀ in our tests."], "values": {"mean_charges_e": {"C": 0.28, "H": 0.05, "O": -1.18}, "charges_of_unlike_sites_e": {"C1": -0.04, "C2": 0.01, "C3": 0.45, "C4": 0.01, "C5": 0.01, "C6": 1.05, "C7": 0.03, "C8": 0.5, "C9": 0.5, "C10": -0.03, "C11": 0.45, "C12": 0.45, "C13": -0.02, "C14": 0.51, "H1": 0.05, "H2": 0.03, "H3": 0.01, "H4": 0.06, "H5": 0.04, "H6": 0.06, "H7": 0.04, "H8": 0.05, "H9": 0.03, "H10": 0.0, "H11": 0.04, "H12": 0.1, "H13": 0.04, "H14": 0.05, "H15": 0.04, "H16": 0.09, "H17": 0.06, "H18": 0.07, "O1": -1.17, "O2": -1.23, "O3": -1.17, "O4": -1.16}, "mean_basin_volumes_Å3": {"C": 8.8, "H": 6.5, "O": 14.9}}, "structure": {"cell": {"a": 8.07, "b": 9.519, "c": 8.171, "beta": 100.89}, "sites": [["C", "2a", 0.0288, 0, 0.1954], ["C", "2a", 0.0556, 0.9295, 0.9102], ["C", "2a", 0.0593, 0.6859, 0.482], ["C", "2a", 0.0768, 0.5459, 0.0951], ["C", "2a", 0.1337, 0.5347, 0.9268], ["C", "2a", 0.133, 0.9151, 0.0955], ["C", "2a", 0.1863, 0.9484, 0.8046], ["C", "2a", 0.1892, 0.8684, 0.6621], ["C", "2a", 0.3154, 0.0473, 0.8512], ["C", "2a", 0.3219, 0.8778, 0.5746], ["C", "2a", 0.3881, 0.3818, 0.5619], ["C", "2a", 0.4413, 0.1994, 0.0738], ["C", "2a", 0.4492, 0.0604, 0.7674], ["C", "2a", 0.4519, 0.9726, 0.6308], ["H", "2a", -0.01, 0.8294, 0.8769], ["H", "2a", 0.014, 0.9469, 0.31], ["H", "2a", 0.0159, 0.6472, 0.1035], ["H", "2a", 0.0602, 0.1298, 0.5381], ["H", "2a", 0.0733, 0.7397, 0.3675], ["H", "2a", 0.1013, 0.096, 0.233], ["H", "2a", 0.18, 0.5361, 0.2017], ["H", "2a", 0.1643, 0.6125, 0.5154], ["H", "2a", 0.1933, 0.6311, 0.8951], ["H", "2a", 0.2249, 0.4489, 0.9302], ["H", "2a", 0.2644, 0.4016, 0.5921], ["H", "2a", 0.3223, 0.8152, 0.4645], ["H", "2a", 0.3897, 0.2762, 0.5092], ["H", "2a", 0.3974, 0.2566, 0.1727], ["H", "2a", 0.4623, 0.6235, 0.8719], ["H", "2a", 0.449, 0.6345, 0.1947], ["H", "2a", 0.495, 0.2734, 0.9959], ["H", "2a", 0.486, 0.3891, 0.6739], ["O", "2a", 0.0537, 0.7827, 0.6138], ["O", "2a", 0.2552, 0.8439, 0.1517], ["O", "2a", 0.297, 0.1283, 0.9839], ["O", "2a", 0.4106, 0.4859, 0.4422]], "relaxed_in": "r²SCAN+rVV10", "starting_structure": "a measured one from the Crystallography Open Database"}, "ground_state": {"method": "r²SCAN+rVV10", "program": "our DFT code", "energy_above_hull_meV_per_atom": 200, "magnetic_order": "none"}, "notes_on_the_results": {"notes": ["The basins leave out 3% of the cell, where the density is under 0.001 electrons per bohr³.", "The remaining notes are on the crystal's structure and ground state.", "Its volume ends 5% smaller than in the measured structure from which it began. The calculation leaves out thermal and zero-point expansion."]}, "run_times": {"this_property": ["Our DFT code, r²SCAN+rVV10 single point with Bader charges (72 atoms, 60 k-points): 51 s on 16 vCPUs (AMD EPYC)."]}}